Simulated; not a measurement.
{"formula": "NiZnGa4", "space_group": "I4/mcm", "property": "plasma frequency and Fermi velocity", "method": {"name": "r²SCAN", "program": "The DFT code and BoltzTraP2 26.3.1", "known_error": "In our tests on 28 metals, its plasma frequencies missed the measured ones by 13% in the median and were mostly too high, most of all in the magnets Fe and FeSn, at 1.7 and 2.6 times the measured."}, "notes": ["BoltzTraP2 interpolated the bands from 1837 irreducible k-points. The sums over the Fermi surface are at 300 K, without spin–orbit coupling. The plasma frequency is Drude's, unscreened. All electrons are taken to have one mean free path λ, which isn't calculated. Correlations that make electrons heavier are left out."], "values": {"plasma_frequency_eV": 5.81, "rms_fermi_velocity_1e5_m_per_s": 7.62, "resistivity_times_mean_free_path_1e-16_ohm_m2": 12.0, "lowest_plasma_frequency_eV": 5.0, "highest_plasma_frequency_eV": 7.16, "resistivity_times_mean_free_path_along_best_axis_1e-16_ohm_m2": 8.61, "resistivity_times_mean_free_path_along_worst_axis_1e-16_ohm_m2": 14.9}, "structure": {"cell": {"a": 6.127, "c": 9.75}, "sites": [["Ni", "4a", 0, 0, 0.25], ["Zn", "4c", 0, 0, 0], ["Ga", "16l", 0.1534, 0.6534, 0.1412]], "relaxed_in": "r²SCAN", "starting_structure": "a calculated one from the Alexandria database"}, "ground_state": {"method": "r²SCAN", "program": "dft", "energy_above_hull_meV_per_atom": 34, "magnetic_order": "none"}, "notes_on_the_results": {"notes": ["The plasma frequency is 5.00 eV in the ab plane and 7.16 along c, with a root mean square of 5.81. On their own k-mesh, these sums have 0.34 states per eV and atom at the Fermi level.", "The resistivity times λ is 14.9 × 10⁻¹⁶ Ω m² in the ab plane and 8.61 along c, with a harmonic mean of 12.0."]}, "run_times": {"this_property": ["r²SCAN single point with band energies (12 atoms, 245 k-points, bands at 50 k-points): 18 s on 4 vCPUs (AMD EPYC).", "r²SCAN single point with band energies, 8 runs (12 atoms, 245 k-points): from 9 s (bands at 114 k-points) to 50 s (bands at 1,837 k-points) on 16 vCPUs, summing to 3.4 min.", "BoltzTraP2, band interpolation and Boltzmann transport, 5 runs (12 atoms, 5 bands): from 8 s (50 irreducible k-points) to 33 s (1,837 irreducible k-points) on 4 vCPUs (AMD EPYC), summing to 73 s.", "Together these used 61 vCPU-minutes."]}}